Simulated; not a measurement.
{"formula": "KCoTiO4", "space_group": "I-4", "property": "refractive index and optical absorption", "method": {"name": "r²SCAN+U by independent particles, moved to HSE06's gap, without excitons, local fields, phonons or spin–orbit coupling", "program": "dft", "known_error": "We have no test on magnets, and in our tests on 54 other crystals with direct gaps over 1.2 eV, it missed the refractive index measured below the gap by 3% on average."}, "notes": ["In a magnet one shift for all transitions is crude, and those within an ion's own shell, which colour many such crystals, are missing.", "The onsets share the error of HSE06's gap. In our tests on 44 magnetic insulators of 3d metals, HSE06 missed the measured gap, mostly an edge of absorption, by 0.7 eV on average, and was usually too wide.", "The remaining notes are on the crystal's structure and ground state.", "In our tests on oxides, the gap in r²SCAN with a U missed measured ones by 0.5 eV on average, and was about as often too wide as too narrow.", "r²SCAN+U can choose the wrong magnetic order, or give one to a crystal that really has none."], "structure": {"cell": {"a": 5.665, "c": 7.496}, "sites": [["K", "2a", 0, 0, 0], ["Co", "2c", 0, 0.5, 0.25], ["Ti", "2b", 0, 0, 0.5], ["O", "8g", 0.1189, 0.2365, 0.3627]], "relaxed_in": "r²SCAN+U (U = 2.3 eV on Co and 1.4 eV on Ti)", "starting_structure": "a calculated one from the Alexandria database"}, "values": {"refractive_index_at_long_wavelengths": 1.83, "electronic_permittivity": 3.33, "refractive_index_at_589_nm": 1.9, "refractive_index_at_589_nm_by_polarisation": {"across c": 1.91, "along c": 1.86}, "birefringence_at_long_wavelengths": 0.048, "birefringence_at_589_nm": 0.051, "abbe_number": 14, "onset_of_direct_absorption_at_1_per_μm_eV": 3.27, "onset_above_band_gap_eV": 0.41, "onset_of_direct_absorption_at_10_per_μm_eV": 3.71, "direct_absorption_at_589_nm_per_μm": 0, "efficiency_of_an_ideal_solar_cell_0.5_μm_thick_by_direct_absorption_percent": 3.1}, "ground_state": {"method": "r²SCAN+U", "program": "dft", "energy_above_hull_meV_per_atom": 125, "magnetic_order": "antiferromagnetic"}, "notes_on_the_results": {"notes": ["Every transition is moved up by 1.37 eV, which makes the least direct gap 2.86 eV, as in HSE06. That is also its band gap.", "The transition across r²SCAN+U's least direct gap is forbidden or nearly so: its Kane energy 2|p|²/m is under 0.01 eV. No transition at that point up to 3.0 eV higher has a mean Kane energy of 1 eV.", "Direct absorption that is under 1 per μm, but can still matter in a thick piece, begins at the least direct gap of 2.86 eV.", "The polarisations' onsets lie close together: their spread, from where one reaches 1 per μm to where all do, is 0.01 eV.", "Up to 10 eV, the mean ε₂, smoothed by 0.1 eV, has 5 peaks, of which the lowest in energy and the most prominent are 2.9 at 3.9 eV, 3.9 at 7.2 eV, 4.8 at 8.1 eV and 4.4 at 8.6 eV.", "Sunlight (AM1.5G) offers 2.7 mA/cm² above the band gap of 2.86 eV, of which a film 500 nm thick on a mirror, with no reflection at its front, absorbs 1.3. With only the radiative loss of a perfect absorber with that gap, a film's efficiency would be 3.1%."]}, "run_times": {"this_property": ["HSE06 single point with band energies (14 atoms, 36 k-points, bands at 6 k-points, spin-polarised): 51 s on 16 vCPUs (Intel Xeon).", "r²SCAN+U single point with independent-particle optics (14 atoms, 150 k-points, 75-point k-mesh for the optics, 131 bands, k·p interpolation between the k-points, spin-polarised): 1.8 min on 16 vCPUs (Intel Xeon).", "r²SCAN+U single point with independent-particle optics (14 atoms, 150 k-points, 1 k-point for the optics, 40 empty bands, spin-polarised): 67 s on 16 vCPUs (Intel Xeon).", "Together these used 60 vCPU-minutes."]}}